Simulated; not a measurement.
{"formula": "Sc6SiSe3S2", "space_group": "C2/m", "property": "band gap", "method": {"name": "HSE06, without phonons or spin–orbit coupling", "program": "dft", "known_error": "In our tests HSE06 closed several narrow gaps, of up to 0.3 eV, and an optical one of 0.75 eV. A zero can also be false where the real crystal has a lower symmetry."}, "notes": ["The calculation keeps the crystal's symmetry, so it could miss a gap that needs orbitals or charges to order, or atoms to pair."], "structure": {"cell": {"a": 6.566, "b": 11.374, "c": 6.654, "beta": 109.15}, "sites": [["Sc", "4i", 0.2536, 0, 0.7728], ["Sc", "8j", 0.2403, 0.1644, 0.2281], ["Si", "2a", 0, 0, 0], ["Se", "2d", 0, 0.5, 0.5], ["Se", "4h", 0, 0.1678, 0.5], ["S", "4g", 0, 0.3334, 0]], "relaxed_in": "r²SCAN", "starting_structure": "a calculated one from the Alexandria database"}, "values": {"band_gap_eV": 0.0}, "ground_state": {"method": "r²SCAN", "program": "dft", "energy_above_hull_meV_per_atom": 12, "band_gap_eV": 0.0, "magnetic_order": "none"}, "run_times": {"this_property": ["HSE06 single point with band energies (12 atoms, 4×4×4 k-mesh, bands at 6 k-points): 23 s on 16 vCPUs (AMD EPYC)."]}}